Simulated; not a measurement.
{"conductor": "NiAl (CsCl type)", "boundary": "Σ9 (221)[1-10] symmetric tilt boundary", "disorientation_deg": 38.9, "guest": "Ta in place of Al", "series": ["The resistance that guests add to the Σ9 (221)[1-10] symmetric tilt boundary of NiAl (CsCl type)", "The resistance that Ta adds to conductors' grain boundaries"], "method": "Landauer transmission at zero bias between two semi-infinite perfect crystals, from plane-wave PAW DFT in our DFT code, in r²SCAN, PBEsol and LAK (the meta-GGA of Lebeda, Aschebrock and Kümmel), all on one structure. The junction's potential comes from a slab of 102 atoms, with about 15 Å or more of each crystal, k-points that span 38 Å or more, a Gaussian smearing of 0.1 eV and no search for lower electronic states. Each crystal's potential comes from a bulk run of its own. The plane waves fade out smoothly around 480 eV in r²SCAN, 360 eV in PBEsol and 570 eV in LAK. The conductance per area, G, is averaged over the electrons' energies at 300 K, with the atoms at rest, and is summed over 689 inequivalent k-points in r²SCAN, which the program refined. With G₁ and G₂ the perfect crystals' ballistic conductances, the specific resistance is 1/G − (1/G₁ + 1/G₂)/2, a formula that takes the arriving electrons' directions to be randomised. 1 fΩ m² is 10⁻¹⁵ Ω m². Those sizes and methods are of the cell with 4.06 guests per nm². The clean boundary has the same cutoffs, in its own repeat.", "structure_found_by": "The clean boundary is flat, ordered and at 0 K. 5,180 trials on interatomic potentials, ranked by the learned potential PET-MAD, proposed its forms, at the crystal's own composition. r²SCAN relaxed the best in a periodic bicrystal, whose boundaries are about 14 Å apart, and this is the lowest that ended soundly, or the simplest that ties with it. It was then set between two perfect crystals at r²SCAN's lattice, which were held at the offset of that bicrystal's grains, and r²SCAN relaxed the 20 Å between them again, in a slab with about 7 Å or more of each. At 1.35 guests per nm², a learned potential proposed the guest's sites, r²SCAN relaxed 6 of them, and the lowest sound one was taken. Each denser cell starts from that site in a smaller repeat, with no new search, so it needn't be the lowest form at its coverage, and whether it would form wasn't calculated. Every cell was relaxed as a bicrystal with guests at one of its two boundaries, whose grains could part and slide, and then between perfect crystals as the clean one was. The guests are an ordered array, and not a random one. The dilute guest had no moment over 0.1 μB, so no cell has spin.", "tests": "On 15 ordered grain boundaries in 11 conductors, 25 Å of each crystal in the slab changed the resistance by at most 0.5%. Relaxing a region about 10 Å thicker around each of those boundaries changed its resistance by at most 2%. As a second code, SIESTA with TBtrans repeated 200 of our smaller ordered boundaries in PBEsol, on the same structures and by the same formula. Of those, 95 had a guest, and 183 were drawn at random. It gave no result on 2 more. Our DFT code's whole resistance differed from SIESTA's by a median 1.3%, and by at most 20%. In seven null tests, in which the guest was the host's own atom in a shaken supercell, the resistance came within 1.5% of the clean boundary's, and our margin for a real change is twice that. Without the refined run, what the guests add in the main method moved by a median 0.2% of the clean boundary's resistance, and by at most 3%, in 51 cells of 19 cases. A null test at copper's coherent twin was then 3.6% off, so without that run the margin is 7% at a boundary that reflects under a tenth.", "lab_check": "We found no usable measurement of what a known amount of an impurity adds to a boundary's resistance. On elemental metals' clean boundaries this method missed its lab check, as in earlier studies, since real polycrystals resisted up to several times as much.", "doubts": ["Some of these results are doubtful; see the notes after them."], "the_dilute_site": {"about": "In r²SCAN, PBEsol and RPBE, on r²SCAN's structures, scaled to each method's lattice, at a fixed length and at 0 K. A negative energy favours the boundary over the guest's lowest such site in the bulk. In 20 tests, twice the area moved such an energy by about 0.04 eV on average (3 to 6% of the mean size), and by 0.2 eV at most. The lab check above isn't of these energies.", "sort": "in place of Al", "distance_from_the_boundary's_plane_A": 2.01, "segregation_energy_eV": {"r²SCAN": -0.79, "PBEsol": -0.7, "RPBE": -0.64}}, "by_coverage": [{"guests_per_nm2": 1.35, "guests'_spacing_along_their_rows_and_between_those_A": [8.6, 8.6], "doubts": ["Some of these results are doubtful; see the notes after them."], "results": {"r²SCAN": {"specific_resistance_fOhm_m2": 1.16, "conductance_per_fOhm_m2": 0.4748, "perfect_crystal's_ballistic_conductance_per_fOhm_m2": 1.06, "percent_of_channels_reflected": 55.2, "program's_estimate_of_the_k_sum's_error_in_the_conductance_percent": 0.7}, "PBEsol": {"specific_resistance_fOhm_m2": 1.11, "conductance_per_fOhm_m2": 0.487, "perfect_crystal's_ballistic_conductance_per_fOhm_m2": 1.06, "percent_of_channels_reflected": 54.2, "program's_estimate_of_the_k_sum's_error_in_the_conductance_percent": 0.7}, "LAK": {"specific_resistance_fOhm_m2": 1.22, "conductance_per_fOhm_m2": 0.4611, "perfect_crystal's_ballistic_conductance_per_fOhm_m2": 1.06, "percent_of_channels_reflected": 56.4, "program's_estimate_of_the_k_sum's_error_in_the_conductance_percent": 0.7}}, "clean_boundary's_specific_resistance_fOhm_m2": {"r²SCAN": 1.11, "PBEsol": 1.06, "LAK": 1.18}, "added_resistance_fOhm_m2": {"r²SCAN": 0.05, "PBEsol": 0.05, "LAK": 0.04}, "added_as_percent_of_the_clean": {"r²SCAN": 4, "PBEsol": 5, "LAK": 4}, "agreement": "All 3 methods with a value have it raise the resistance, by 4% to 5%.", "in_r²SCAN": {"guest's_neighbours_within_1.25_times_its_shortest_bonds_A": {"Ni": [2.48, 2.48, 2.51, 2.51, 2.57, 2.64, 2.82], "Al": [2.72, 2.88, 2.88, 2.89, 3.01, 3.01]}, "widening_over_the_clean_boundary_A": 0.01, "grains'_slide_from_the_start_A": 0.04, "largest_change_in_a_distance_under_3.5_A_from_the_start_A": 0.02, "guest's_Bader_charge_e": 0.97}, "notes_on_the_results": {"doubts": ["In r²SCAN and PBEsol and LAK this cell or the clean one lacks the second, refined self-consistent run, so their difference is less sure."]}}, {"guests_per_nm2": 4.06, "guests'_spacing_along_their_rows_and_between_those_A": [4.0, 6.1], "doubts": ["Some of these results are doubtful; see the notes after them."], "results": {"r²SCAN": {"specific_resistance_fOhm_m2": 1.45, "conductance_per_fOhm_m2": 0.4183, "perfect_crystal's_ballistic_conductance_per_fOhm_m2": 1.06, "percent_of_channels_reflected": 60.5, "program's_estimate_of_the_k_sum's_error_in_the_conductance_percent": 0.7}, "PBEsol": {"specific_resistance_fOhm_m2": 1.4, "conductance_per_fOhm_m2": 0.4273, "perfect_crystal's_ballistic_conductance_per_fOhm_m2": 1.06, "percent_of_channels_reflected": 59.8, "program's_estimate_of_the_k_sum's_error_in_the_conductance_percent": 0.7}, "LAK": {"specific_resistance_fOhm_m2": 1.51, "conductance_per_fOhm_m2": 0.4076, "perfect_crystal's_ballistic_conductance_per_fOhm_m2": 1.06, "percent_of_channels_reflected": 61.4, "program's_estimate_of_the_k_sum's_error_in_the_conductance_percent": 0.7}}, "clean_boundary's_specific_resistance_fOhm_m2": {"r²SCAN": 1.11, "PBEsol": 1.06, "LAK": 1.18}, "added_resistance_fOhm_m2": {"r²SCAN": 0.33, "PBEsol": 0.34, "LAK": 0.33}, "added_as_percent_of_the_clean": {"r²SCAN": 30, "PBEsol": 32, "LAK": 28}, "agreement": "All 3 methods with a value have it raise the resistance, by 28% to 32%.", "in_r²SCAN": {"guest's_neighbours_within_1.25_times_its_shortest_bonds_A": {"Ni": [2.46, 2.46, 2.49, 2.49, 2.58, 2.6, 2.9], "Al": [2.75, 2.86, 2.86, 2.95, 2.98, 2.98]}, "widening_over_the_clean_boundary_A": 0.02, "grains'_slide_from_the_start_A": 0.21, "largest_change_in_a_distance_under_3.5_A_from_the_start_A": 0.14, "guest's_Bader_charge_e": 1.02}, "notes_on_the_results": {"doubts": ["In r²SCAN and PBEsol and LAK this cell or the clean one lacks the second, refined self-consistent run, so their difference is less sure."]}}], "the_boundary": {"about": "In r²SCAN, for the clean boundary in the periodic bicrystal. A bond joins unlike atoms within 3.1 Å. An atom is disturbed if its neighbours lie, as a root mean square, over a tenth of the shortest bond from their places in either grain.", "lattice_constants_A": [2.864, 2.864, 2.864], "energy_J_m2": 1.198, "excess_volume_A3_per_A2": 0.5, "repeat's_area_A2": 24.6, "the_boundary's_plane_is": "no mirror or glide plane", "disturbed_atoms_per_nm2": 61.0, "net_bonds_missing_per_nm2": 24.4, "shortest_distances_A": {"bicrystal": {"Al–Al": 2.65, "Al–Ni": 2.34, "Ni–Ni": 2.4}, "bulk": {"Al–Al": 2.86, "Al–Ni": 2.48, "Ni–Ni": 2.86}}}, "structure_at_4.06_guests_per_nm2": {"guest's_place_among_the_atoms_between_counted_from_0": 15, "repeat_in_the_plane_A": [[4.05, 0.0, 0.0], [2.025, 6.075, 0.0]], "lower_crystal": {"fills_the_heights_below_A": 4.277, "vectors_A": [[4.05, 0.0, 0.0], [-2.025, 6.075, 0.0], [0.0, -2.7, 0.9546]], "atoms_A": [["Ni", 2.025, 4.898, 4.516], ["Al", 2.025, 4.223, 6.902]]}, "atoms_between_A": [["Ni", 2.025, 4.905, 4.519], ["Al", 4.05, 3.556, 4.992], ["Ni", 2.025, 2.202, 5.459], ["Al", 4.05, 0.855, 5.951], ["Ni", 4.05, 5.585, 6.431], ["Al", 2.025, 4.224, 6.906], ["Ni", 4.049, 2.887, 7.364], ["Al", 2.024, 1.546, 7.849], ["Ni", 4.049, 0.164, 8.337], ["Al", 4.049, 4.899, 8.811], ["Ni", 2.024, 3.566, 9.355], ["Al", 4.049, 2.168, 9.772], ["Ni", 2.024, 0.894, 10.163], ["Al", 2.024, 5.642, 10.821], ["Ni", 4.049, 4.131, 11.131], ["Ta", 2.024, 2.876, 11.844], ["Ni", 4.049, 1.574, 12.372], ["Ni", 2.024, 0.044, 12.451], ["Al", 2.024, 5.537, 13.578], ["Al", 4.049, 3.647, 13.71], ["Al", 2.024, 1.554, 14.259], ["Ni", 2.024, 3.772, 15.1], ["Ni", 4.049, 5.451, 15.27], ["Al", 4.049, 0.312, 16.153], ["Al", 4.049, 3.154, 16.63], ["Ni", 2.024, 1.691, 16.635], ["Ni", 2.024, 4.3, 17.497], ["Al", 4.049, 5.714, 17.895], ["Ni", 4.049, 1.09, 18.409], ["Al", 2.024, 2.385, 18.916], ["Ni", 4.049, 3.733, 19.317], ["Al", 2.024, 5.102, 19.804], ["Ni", 2.024, 0.373, 20.294], ["Al", 4.049, 1.72, 20.791], ["Ni", 2.024, 3.088, 21.265], ["Al", 4.049, 4.424, 21.718], ["Ni", 2.024, 5.759, 22.21], ["Al", 2.024, 1.045, 22.683], ["Ni", 4.049, 2.397, 23.16], ["Al", 2.024, 3.744, 23.646]], "upper_crystal": {"fills_the_heights_above_A": 23.878, "vectors_A": [[-4.05, 0.0, 0.0], [2.025, -6.075, 0.0], [0.0, 2.7, 0.9546]], "atoms_A": [["Ni", 4.049, 1.046, 18.389], ["Al", 4.049, 1.721, 20.775]]}}, "notes_on_the_results": {"doubts": ["Few or none of the search's random starts led straight to this form, so a lower one may well exist."]}, "run_times": ["r²SCAN relaxation between two leads, in our DFT code (70 atoms): 10 s on one H200.", "r²SCAN relaxation of a bicrystal and its third vector, in our DFT code, 2 runs (168 atoms): 56 to 90 s each on 32 vCPUs (AMD EPYC, AMD EPYC 9755).", "r²SCAN relaxation between two leads, in our DFT code, 2 runs (70 to 210 atoms): 62 to 314 s each on 32 vCPUs (AMD EPYC).", "r²SCAN transmission in our DFT code (306 atoms): 242 s on one H100.", "PBEsol transmission in our DFT code (306 atoms): 211 s on one H100.", "LAK transmission in our DFT code (306 atoms): 748 s on one H100.", "r²SCAN transmission in our DFT code, 2 runs (102 atoms): 524 to 841 s each on 32 vCPUs (AMD EPYC 9755).", "PBEsol transmission in our DFT code, 2 runs (102 atoms): 582 to 868 s each on 32 vCPUs (AMD EPYC, Intel Xeon).", "LAK transmission in our DFT code, 2 runs (102 atoms): 718 to 1,752 s each on 32 vCPUs (Intel Xeon).", "r²SCAN relaxation of a bicrystal and its third vector, in our DFT code, 2 runs (56 atoms): 34 to 107 s each on 16 vCPUs (Intel Xeon 6975P-C)."]}